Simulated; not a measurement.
{"formula": "Ca6Si2O", "space_group": "Fm-3m", "property": "orbital make-up of the electronic states", "method": {"name": "r²SCAN, with Löwdin's projections of the states", "program": "our DFT code", "known_error": "In our tests on 61 crystals, our DFT code and VASP agreed within 0.05 eV on a centre and 1 point on a share nine times in ten, but another choice of orbitals often changes a share by 10 to 60% of itself, and typically moves a centre by 0.1 eV, or by 0.3 for an early metal's d and 0.7 for a metal's p."}, "notes": ["Our DFT code projects the states on free atoms' orbitals, made orthogonal by Löwdin's method, and our own script averages over energy, so counts and shares are approximate.", "A shell's centre is the mean energy of the middle 80% of its filled states, over all its element's atoms, and its marks are the means around their 10% and 90% points. Its count includes its share of the bonds, so a formally empty shell has one too.", "What a shell has below the lowest energy that is counted, as in the 2s bands of N, O and F, is left out, so its count can be short.", "Energies are from the valence-band top, and states are counted down to −12 eV. A shell may have gaps between its marks, so its centre is a mean and needn't be a level. Weight in a distant band can pull a mark far out, and the centre too.", "The shares of the highest filled and the lowest empty state are means over any states that are degenerate with them. Those within 0.3 eV can differ, since a flatter band nearby can outweigh that state.", "The rest of the states lies in shells that aren't named, such as most elements' outer s, or in no orbital, as between the atoms. Most metals' empty p shells aren't projected on, so their neighbours' counts and shares take in part of that weight.", "The empty d shell of Ca is projected on for the shares, and not for the counts.", "The d shell of Ca is wide enough to take in part of the neighbours' states, so its weight in the filled states can be too high."], "caution": "The crystal's structure or ground state is in some doubt; see the notes after the results.", "structure": {"cell": {"a": 9.538}, "sites": [["Ca", "24e", 0.2462, 0, 0], ["Si", "8c", 0.25, 0.25, 0.25], ["O", "4a", 0, 0, 0]], "relaxed_in": "r²SCAN", "starting_structure": "a calculated one from the Alexandria database"}, "values": {"filled_shells": {"Si 3p": {"electrons_per_atom": 4.4, "centre_eV": -1.31, "lower_mark_eV": -2.3, "upper_mark_eV": -0.5}, "O 2p": {"electrons_per_atom": 5.4, "centre_eV": -5.2, "lower_mark_eV": -5.3, "upper_mark_eV": -4.9}}, "shares_within_0.3_eV_of_the_valence_band_top_percent": {"Ca 3d": 54, "Si 3p": 14, "O 2p": 2, "the rest": 29}, "shares_within_0.3_eV_of_the_conduction_band_bottom_percent": {"Ca 3d": 80, "Si 3p": 7, "the rest": 13}, "shares_of_the_highest_filled_state_percent": {"Si 3p": 42, "Ca 3d": 37, "O 2p": 1, "the rest": 20}, "shares_of_the_lowest_empty_state_percent": {"Ca 3d": 86, "the rest": 14}}, "ground_state": {"method": "r²SCAN", "program": "our DFT code", "energy_above_hull_meV_per_atom": 89, "magnetic_order": "none"}, "notes_on_the_results": {"notes": ["The remaining notes are on the crystal's structure and ground state.", "Another structure of this formula, one from Alexandria in space group P2_1/c, lies 22 meV per atom below the crystal.", "In r²SCAN, a gap as narrow as this crystal's is often half the real one, or less."]}, "run_times": {"this_property": ["Our DFT code, r²SCAN single point with density of states, 2 runs (9 atoms, 6×6×6 k-mesh, 10×10×10 k-mesh for the density of states): 7 s each on 16 vCPUs (AMD EPYC).", "Of these, the runs added for the analysis of the shells (methods run: r²SCAN) used 1.9 vCPU-minutes.", "Of these, the runs added for the analysis of the band edges (methods run: r²SCAN) used 1.9 vCPU-minutes.", "A calculation may also rest on runs that weren't added for it."]}}